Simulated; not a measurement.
{"material": "amorphous Ta₅₅Hf₄₅ oxide", "nominal_atomic_percent": {"Hf": 13.74, "O": 69.47, "Ta": 16.79}, "how_its_cells_were_made": "The learned potential PET-MAD-S 1.6 cooled 6 melts of about 99 atoms (starting temperature 4400 to 4500 K) at 97 to 99 K/ps, with its pressure corrected to DFT's, to 45% of their starting temperature, and then to 300 K in a few ps. VASP, in r²SCAN+rVV10 without spin, then relaxed each glass's atoms and volume at 0 K. Springs kept the hot anions from pairing. So fast a quench leaves more disorder than a real glass has, and the composition may really crystallise or unmix.", "cell": "Number 1 of 6. One cell's values scatter about the glass's.", "atoms_in_the_cell": {"Hf": 14, "O": 68, "Ta": 16}, "structure": {"method": "A learned potential's quench, last relaxed in r²SCAN+rVV10 by our DFT code.", "cubic_cell_side_angstrom": 10.745, "positions_angstrom": {"Hf": [[0.6, 0.72, 0.6], [6.95, 6.41, 5.29], [7.98, 2.1, 5.68], [2.54, 0.55, 5.0], [0.25, 5.89, 1.76], [1.06, 2.11, 8.29], [6.36, 3.65, 2.59], [9.13, 3.1, 0.57], [3.19, 2.64, 2.52], [3.7, 4.27, 9.86], [5.82, 9.34, 7.34], [3.73, 0.6, 9.63], [3.68, 5.9, 2.49], [4.99, 3.32, 5.72]], "O": [[0.6, 0.5, 3.92], [2.76, 6.51, 4.34], [6.73, 10.48, 2.46], [0.11, 7.46, 3.13], [0.4, 3.71, 7.57], [3.33, 0.52, 3.03], [0.21, 9.16, 5.75], [4.11, 1.56, 5.52], [7.35, 5.24, 3.65], [7.99, 2.89, 9.57], [4.02, 8.06, 2.11], [7.84, 5.5, 8.94], [1.84, 4.77, 2.94], [6.2, 4.97, 6.42], [1.7, 0.04, 9.0], [9.46, 0.85, 6.48], [0.29, 7.18, 10.55], [4.29, 4.06, 3.69], [1.37, 0.86, 6.69], [2.17, 5.36, 9.23], [5.09, 2.07, 2.07], [1.05, 9.69, 1.87], [10.18, 4.77, 10.64], [1.04, 5.96, 6.04], [10.19, 10.03, 10.56], [7.69, 4.57, 1.18], [9.12, 2.17, 4.1], [7.34, 8.44, 5.97], [6.37, 2.42, 7.05], [9.88, 1.51, 1.71], [1.98, 2.59, 4.3], [5.76, 8.51, 9.13], [7.5, 10.74, 10.52], [2.37, 9.14, 3.88], [10.22, 6.26, 8.13], [2.65, 0.54, 0.64], [7.72, 10.07, 7.85], [5.14, 6.78, 4.24], [9.08, 6.67, 1.26], [2.87, 2.49, 9.13], [10.66, 2.03, 9.95], [4.55, 10.64, 8.0], [7.29, 0.12, 5.42], [5.14, 9.43, 4.55], [4.84, 10.14, 0.62], [4.7, 7.77, 6.65], [0.08, 4.02, 4.89], [6.53, 2.83, 4.43], [3.53, 4.05, 1.05], [10.1, 9.49, 7.96], [1.87, 8.08, 8.33], [6.52, 7.71, 0.93], [5.26, 1.72, 10.22], [9.11, 9.61, 4.19], [2.99, 8.77, 10.63], [5.55, 5.47, 1.84], [8.89, 6.18, 5.72], [7.47, 2.22, 1.53], [1.36, 2.29, 1.82], [2.13, 6.46, 1.19], [10.14, 4.04, 2.3], [3.22, 4.2, 6.21], [2.8, 9.51, 6.21], [7.41, 7.76, 3.44], [8.41, 7.96, 9.8], [4.14, 6.49, 10.33], [8.62, 3.7, 6.82], [5.39, 4.22, 8.94]], "Ta": [[3.0, 9.73, 1.91], [0.06, 2.52, 3.39], [1.97, 4.74, 4.94], [7.38, 6.36, 2.0], [6.25, 0.92, 0.9], [9.02, 9.85, 6.27], [8.73, 9.71, 9.53], [10.16, 5.09, 6.56], [2.08, 7.08, 9.98], [7.1, 3.83, 8.25], [0.28, 9.23, 3.73], [9.35, 6.25, 9.75], [4.97, 8.16, 0.02], [6.99, 9.55, 3.99], [3.89, 8.0, 4.99], [1.34, 9.64, 7.46]]}}, "density": {"method": "The volume that VASP's r²SCAN+rVV10 gave after the learned potential's quench.", "known_error": "It was 4% from the measured density (root mean square) in 45 oxide glasses and dense films.", "g_per_cm3": 8.68}, "thermal_conductivity": {"method": "Calculated by the harmonic theory of Allen and Feldman, in r²SCAN+rVV10 without spin, by our plane-wave PAW DFT code. That relaxed the cell's atoms again at its volume, to 0.003 eV/Å, and found its force constants by perturbation theory, at 500 eV and Γ. They were interpolated to 4×4×4 wavevectors, with the long-ranged forces of the Born charges. A mode's diffusivity sums its couplings to the others by the heat flux, and we gave that sum's delta function a Gaussian's standard deviation of 1.1 meV, which is four spacings of the lower half of the modes. The modes have Bose–Einstein statistics, and the structure is frozen at every temperature. Anharmonicity, the long free paths of sound waves, any electrons' heat and a film's interfaces are left out.", "known_error": "It usually reads low, and it failed its check on films. For about 55 bulk oxide glasses at room temperature, it gave a median 0.8 of the measured value, and 0.65 to 1.1 for eight in ten. About a quarter of those were measured as diffusivities, which we multiplied by our own heat capacities. For 19 oxide and nitride films the median was 0.8 too, but that range was 0.5 to 1.6, and it predicted the changes between one laboratory's films no better than assuming none. In–Zn and In–Ga–Zn oxides read 0.45 to 0.75, and no oxide of Hf or Zr could be checked. Other temperatures are nearly unchecked, and the cold values can be much lower still, as Si₃N₄'s was at 100 K.", "at_300_k_w_per_m_k": 0.754, "along_x_y_and_z_at_300_k_w_per_m_k": [0.819, 0.707, 0.737], "by_temperature_w_per_m_k": {"100 K": 0.372, "150 K": 0.509, "200 K": 0.614, "250 K": 0.694, "300 K": 0.754, "400 K": 0.833, "500 K": 0.878, "600 K": 0.906}}, "dielectric_response": {"method": "Perturbation theory in r²SCAN+rVV10 by our DFT code, on a shifted 2×2×2 mesh, with the ions' part from the harmonic modes at Γ. One soft mode can dominate that part in a cell.", "known_error": "These weren't themselves checked against measurements. In 356 oxide cells both constants were a median 2% above those of a method in VASP, whose static constant erred by about 25% against measured oxides. That one was 1.6 to 1.8 times too high for five of nine films with much La or Zr, and only 0.4 to 0.6 of the four highest measured constants, those of Nb₂O₅, SrTa₂O₆, LaLuO₃ and a bismuth borate.", "electronic_dielectric_constant": 4.5, "static_dielectric_constant": 22.3, "mean_born_charges_e": {"Hf": 5.22, "O": -2.53, "Ta": 6.18}}, "run_times": ["r²SCAN+rVV10 relaxation, perturbation theory with a field and Allen–Feldman sums in our DFT code (98 atoms): 959 s on 16 vCPUs (AMD EPYC)."]}